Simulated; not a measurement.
{"formula": "BiRhS", "space_group": "P2_13", "property": "point defect", "of": {"defect": "N on S's site"}, "method": {"name": "r²SCAN supercell at one k-point, searched from several starting structures in PBEsol, corrected for its size, and set against HSE06's band edges", "program": "VASP 6.6.1, with our DFT code for the band edges and the permittivity, and pydefect 0.10.1 for the correction", "known_error": "Twenty-four acceptors' levels were 0.26 eV from measured ones on average, and mostly too deep; formation energies were 0.5 eV off for Schottky and Frenkel pairs, nearly all in halides, and a like calculation of neutral oxygen vacancies was 0.8 eV off."}, "notes": ["Charges from +1 to −1 were calculated, in a supercell of 48 atoms whose images lie 10.7 Å apart. There, at one mean-value k-point, away from Γ, VASP relaxed seven defect structures with PBEsol, and then, with r²SCAN, the best at each charge that the defect held. A relaxation stops, often at its first step in the second functional, once it is predicted to gain under 4 meV more in the first or 8 meV in the second, and that gain is counted. One that runs out of steps may have up to 50 meV left. The size correction (after Kumagai and Oba) uses a static permittivity of 32.", "N₂ is taken as no richer than at 1000 K and 1 bar, and all else is at 0 K.", "The remaining notes are on the crystal's structure and ground state.", "Without spin–orbit coupling, the gap in r²SCAN of a compound of Pb, Bi or Po can be far wider than the real one, as it is in PbTe and Bi₂Te₃.", "With spin–orbit coupling a gap in r²SCAN is usually too narrow, so it needn't be nearer the real one than the gap without."], "caution": "Some of these results are doubtful; see the notes after them.", "structure": {"cell": {"a": 6.183}, "sites": [["Bi", "4a", 0.3723, 0.3723, 0.3723], ["Rh", "4a", 0.0205, 0.0205, 0.0205], ["S", "4a", 0.6185, 0.6185, 0.6185]], "relaxed_in": "r²SCAN", "starting_structure": "a calculated one from the Materials Project"}, "values": {"host_band_gap_eV": 0.94, "stable_charges": [1, 0, -1], "transition_levels": [{"charges": "+1/0", "above_valence_band_eV": 0.4, "below_conduction_band_eV": 0.54}, {"charges": "0/-1", "above_valence_band_eV": 0.47, "below_conduction_band_eV": 0.47}], "formation_energy_with_fermi_level_at_valence_band_top_eV": {"+1": 3.18, "0": 3.58, "-1": 4.05}, "formation_energy_with_fermi_level_in_mid_gap_eV": 3.58, "growth_for_these_energies": {"favours_the_defect": "most", "chemical_potentials_from_elements_at_0_K_eV": {"N": -1.03, "S": -1.1}, "in_equilibrium_with": ["N₂ gas at 1000 K and 1 bar", "solid RhBi from the Materials Project"]}, "unpaired_electrons": {"+1": 0, "0": 1, "-1": 0}, "capture_of_a_carrier": {"charge_before": 0, "captures": "electron", "zero_phonon_line_eV": 0.47, "relaxation_energy_eV": 0.4, "mean_phonon_energy_meV": 22, "huang_rhys_factor": 18.3, "classical_barrier_to_nonradiative_capture_eV": 0.0, "emission_peak_if_radiative_eV": null, "emission_width_at_300_K_eV": null}}, "ground_state": {"method": "r²SCAN", "program": "our DFT code", "energy_above_hull_meV_per_atom": 0, "magnetic_order": "none"}, "notes_on_the_results": {"notes": ["Aligned by the mean electrostatic potential, HSE06's valence-band top lies 0.30 eV below r²SCAN's, and its conduction-band bottom 0.05 eV above r²SCAN's, whose gap is 0.59 eV with the supercell's settings. These values leave out spin–orbit coupling, which narrows the ground state's gap by 0.14 eV. Unless it is said below, a deep level stays put while those edges move, so its depth changes by that edge's shift.", "At a charge of −1, it has 1 Bi at 2.28 Å and 3 Rh at 2.32 to 2.40 Å, where S had 3 Rh at 2.47 Å and 1 Bi at 2.64 Å. At a charge of 0, with one unpaired electron and 67% of the atoms' spin on one N and one Rh, it has 2 Rh at 2.09 to 2.16 Å and 1 Bi at 2.31 Å, where S had 3 Rh at 2.47 Å and 1 Bi at 2.64 Å (of which 1 Rh is now 3.16 Å away), and lies 0.6 Å off the site. At a charge of +1, it has 2 Rh at 1.98 to 2.07 Å and 1 Bi at 2.36 Å, where S had 3 Rh at 2.47 Å and 1 Bi at 2.64 Å (of which 1 Rh is now 3.30 Å away), and lies 0.7 Å off the site.", "At a charge of 0 the defect can capture an electron from the conduction-band bottom, which frees 0.47 eV. The atoms then move, by 4.3 amu^½ Å in mass-weighted distance, and give 0.40 eV to phonons, so the emission peaks at 0.08 eV. By the forces that set off that motion, the phonons' mean energy is 22 meV, and so the Huang–Rhys factor is 18. That makes the band 0.22 eV wide at half its height in the cold, and 0.35 eV at 300 K. The two states' parabolas cross 0.00 eV up, which is the classical barrier to capture without light. Any error in HSE06's gap passes into these energies. Stiff modes rule the phonons' mean energy, so the Huang–Rhys factor is a lower bound. By these energies so much of what the capture frees goes to phonons that it would hardly give light, so its peak and width are only for information. In our tests in GaN, this method's emission peaks were 0.15 to 0.9 eV too low.", "The charge 0 is stable by only 0.03 eV, which is within this method's error, so it may not be stable at all. Only the nearest neighbours are listed, so longer bonds may be left out."]}, "run_times": {"this_property": ["Our DFT code, HSE06 single point with band energies (12 atoms, 54 k-points, bands at 4 k-points): 71 s on 16 vCPUs (AMD EPYC).", "Our DFT code, HSE06 single point (12 atoms, 54 k-points): 29 s on 16 vCPUs (AMD EPYC).", "Our DFT code, r²SCAN single point with band energies (12 atoms, 5×5×5 k-mesh, bands at 4 k-points): 12 s on 4 vCPUs (AMD EPYC).", "Our DFT code, r²SCAN DFPT Γ-point phonons, permittivity and Born charges with their ground state (12 atoms, 5×5×5 k-mesh, further k-points of its own for the field's response): 50 s on 16 vCPUs (AMD EPYC).", "pydefect, finite-size charge corrections, 8 runs: 2 to 3 s each on 4 vCPUs, summing to 19 s.", "Its runs, timed or not, include those on the perfect crystal, and any on an element, but not those behind its hull of competing phases."]}}